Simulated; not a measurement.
{"formula": "Cu12Ga3Al", "space_group": "P4/mmm", "property": "orbital make-up of the electronic states", "method": {"name": "r²SCAN, with Löwdin's projections of the states", "program": "our DFT code", "known_error": "In our tests on 61 crystals, our DFT code and VASP agreed within 0.05 eV on a centre and 1 point on a share nine times in ten, but another choice of orbitals often changes a share by 10 to 60% of itself, and typically moves a centre by 0.1 eV, or by 0.3 for an early metal's d and 0.7 for a metal's p."}, "notes": ["Our DFT code projects the states on free atoms' orbitals, made orthogonal by Löwdin's method, and our own script averages over energy, so counts and shares are approximate.", "A shell's centre is the mean energy of the middle 80% of its filled states, over all its element's atoms, and its marks are the means around their 10% and 90% points. Its count includes its share of the bonds, so a formally empty shell has one too.", "Energies are from the Fermi level, and states are counted down to −12 eV, or −17 for Ga 4s, Ga 4p and Al 3p. A shell may have gaps between its marks, so its centre is a mean and needn't be a level. Weight in a distant band can pull a mark far out, and the centre too.", "Densities of states are of both spins, and are converged to about 5%, except beside narrow peaks and in dips. Those at the Fermi level are averaged over about 0.1 eV, so beside a steep edge they take in its tail.", "The rest of the states lies in shells that aren't named, such as most elements' outer s, or in no orbital, as between the atoms. Most metals' empty p shells aren't projected on, so their neighbours' counts and shares take in part of that weight."], "structure": {"cell": {"a": 3.654, "c": 14.526}, "sites": [["Cu", "1a", 0, 0, 0], ["Cu", "1b", 0, 0, 0.5], ["Cu", "2g", 0, 0, 0.2498], ["Cu", "4i", 0, 0.5, 0.1251], ["Cu", "4i", 0, 0.5, 0.3755], ["Ga", "1c", 0.5, 0.5, 0], ["Ga", "2h", 0.5, 0.5, 0.2504], ["Al", "1d", 0.5, 0.5, 0.5]], "relaxed_in": "r²SCAN", "starting_structure": "a calculated one from the Alexandria database"}, "values": {"filled_shells": {"Cu 3d": {"electrons_per_atom": 9.7, "centre_eV": -3.46, "lower_mark_eV": -4.8, "upper_mark_eV": -2.3}, "Ga 4s": {"electrons_per_atom": 1.3, "centre_eV": -7.21, "lower_mark_eV": -10.1, "upper_mark_eV": -1.7}, "Ga 4p": {"electrons_per_atom": 2.8, "centre_eV": -4.13, "lower_mark_eV": -7.8, "upper_mark_eV": -0.6}, "Al 3p": {"electrons_per_atom": 2.7, "centre_eV": -4.16, "lower_mark_eV": -7.8, "upper_mark_eV": -0.6}}, "states_at_the_fermi_level_per_eV_per_atom": 0.27, "mean_states_per_eV_per_atom_in_ranges_from_the_fermi_level": {"−1.5 to 0 eV": 0.33, "−0.3 to 0 eV": 0.29, "0 to 0.3 eV": 0.28, "0 to 1.5 eV": 0.24}, "shares_at_the_fermi_level_percent": {"Ga 4p": 32, "Cu 3d": 26, "Al 3p": 10, "Ga 4s": 5, "the rest": 27}, "states_at_the_fermi_level_per_eV_per_atom_of_its_element": {"Cu 3d": 0.094, "Ga 4s": 0.068, "Ga 4p": 0.47, "Al 3p": 0.45}}, "ground_state": {"method": "r²SCAN", "program": "our DFT code", "energy_above_hull_meV_per_atom": 10, "magnetic_order": "none"}, "notes_on_the_results": {"notes": ["Within 1.5 eV of the Fermi level the density of states, per eV and atom and averaged over about 0.1 eV, is highest (0.43) at −1.10 eV. Within 1.5 eV of the Fermi level it is lowest (0.21) at +0.70 eV."]}, "run_times": {"this_property": ["Our DFT code, r²SCAN single point with density of states (16 atoms, 300 k-points, 1,620-point k-mesh for the density of states): 30 s on 16 vCPUs (AMD EPYC)."]}}